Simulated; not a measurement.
{"formula": "Sn", "space_group": "I4_1/amd", "property": "dilute substitutional solute", "of": {"solute": "Zn"}, "method": {"name": "r²SCAN supercell, relaxed in a fixed cell and corrected for its strain", "program": "dft", "known_error": "In pure non-magnetic metals, plain r²SCAN missed 22 measured heats of solution by 0.13 eV on average and up to 0.5, 32 changes of volume by 0.6 Å³ and up to 3.8, with transition metals' the worst, and 18 bindings with a vacancy by 0.07 eV and up to 0.2, and all three heats at saturation were 0.3 to 0.7 eV too high."}, "notes": ["One atom of Zn took the place of one of Sn in a supercell of 48 atoms that repeats every 11.8 Å, and the atoms were relaxed in the fixed cell.", "No site between the atoms was calculated. Each relaxation kept its starting symmetry, so a lower form with less would have been missed. Zero-point motion and the entropy of vibrations are left out.", "The values leave out spin–orbit coupling.", "The remaining notes are on the crystal's structure and ground state.", "A real form can lie above another if it is made at high pressure or temperature. DFT can also misrank two forms, as r²SCAN puts rutile above anatase, and hcp Co above bcc.", "r²SCAN puts grey tin, the reference for Sn, about 0.1 eV per atom too far below white tin, the metal (against the real difference in Mehl et al., arXiv:2010.07168). So a metal's formation energy can be about 0.1 eV too high for each Sn atom, as our fit to measured intermetallics also finds, with a wide scatter. That changes its energy above the hull only where elemental Sn is a competing phase."], "caution": "The crystal's structure or ground state is in some doubt; see the notes after the results.", "structure": {"origin_choice": 2, "cell": {"a": 5.881, "c": 3.19}, "sites": [["Sn", "4a", 0, 0.75, 0.125]], "relaxed_in": "r²SCAN", "starting_structure": "a measured one from the Crystallography Open Database"}, "values": {"replaces": "Sn", "heat_of_solution_from_its_element_eV": 0.38, "the_same_with_the_replaced_atom_put_in_its_reference_form_eV": 0.25, "heat_of_solution_at_saturation_eV": null, "change_of_volume_Å3_per_solute_atom": -12.0, "strongest_binding_with_a_neighbouring_vacancy_eV": 0.0}, "ground_state": {"method": "r²SCAN", "program": "dft", "energy_above_hull_meV_per_atom": 126, "magnetic_order": "none"}, "notes_on_the_results": {"notes": ["Its heat of solution is 0.25 eV, counted from hcp Zn (space group P6_3/mmc). None of the compounds of Zn that were calculated would form first, so the heat at saturation is the same. The higher that is, the less dissolves. The heats in these notes put the replaced atom in its element's reference form, which by this method lies 126 meV per atom below the host. That lowers them by as much, or by more where a compound sets one. The heat at saturation isn't settled for this form of the host, and is only for information.", "Relaxing moves the nearest atoms: 6 Sn by 0.15 Å inwards on average. By the cell's stress and the host's bulk modulus, each atom of Zn would shrink the crystal by 12.0 Å³, or 43% of a mean atom's volume. For the fixed cell's strain, 0.01 eV has been taken off its energy there. No moment was put on the solute.", "Its binding energy with a vacancy of Sn at 3.05 Å is 0.00 eV, which is too little to tell from none. There the Zn moves 0.54 Å away from the empty site. With other neighbours it is −0.10 eV for Sn at 3.19 Å. Each is counted from the solute and the vacancy in cells of their own, with every cell corrected for its strain.", "The remaining notes are on the crystal's structure and ground state.", "Another structure of this formula, a measured one (COD 9008568) in space group Fd-3m, lies 126 meV per atom below the crystal."]}, "run_times": {"this_property": ["Choice of a supercell: 3 s on 16 vCPUs (Intel Xeon).", "r²SCAN single point, 3 runs (2 atoms, 3,000 k-points): 8 s each on 4 vCPUs (AMD EPYC), summing to 24 s.", "r²SCAN single point, 4 runs (5×5×5 k-mesh): from 80 s (48 atoms) to 4.4 min (47 atoms) on 16 vCPUs (AMD EPYC), summing to 9.7 min.", "r²SCAN relaxation in a fixed cell, 8 runs (16 k-points): from 36 s (48 atoms, 4 steps) to 81 s (47 atoms, 7 steps) on 16 vCPUs (AMD EPYC), summing to 6.1 min.", "Together these used 4.2 vCPU-hours.", "Its runs, timed or not, include those on the perfect crystal, but not any shared ones behind its elements' energies and its competing phases."]}}